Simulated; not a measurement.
{"material": "amorphous Ti₀.₆Si₀.₄O₂ on SiGe", "family": "amorphous insulators on silicon, germanium and other cubic channels", "design": {"channel": "SiGe", "host": "Ti", "guest": "Si", "share": 0.4, "nitrogen": 0}, "what": "one cell of amorphous Ti₀.₆Si₀.₄O₂", "formula": "Ti21O70Si14", "method": "Quenched from the melt with the learned potential PET-MAD, which also gave the vibrations, and relaxed with its cell in r²SCAN (our DFT code). The gap with vibrations is from one snapshot, so its difference from the gap at rest is noisy. A gap is at Γ. It passes over one filled level for every 20 anions, and up to as many empty ones that are spread over fewer than ten atoms. The optical permittivity is from r²SCAN in VASP.", "check_against_measurements": {"summary": "This method failed its check, against internal photoemission from one group on 12 channels and photoemission from seven groups on silicon. Between channels, a change in the insulator's conduction edge over the channel's valence edge was 0.68 eV off (root mean square), where 0.5 was allowed and predicting no change gives 0.70. A change of insulator was 0.69 eV off for electrons, against 0.64, and 0.87 for holes, against 0.92. Without silica, both were about twice as far off as predicting no change. Against internal photoemission, the conduction edges of insulators other than silica lay 0.5 eV too low on silicon, on average, and 0.5 eV too high on germanium. Barriers for holes were 0.7 eV too high on average, and Al₂O₃'s and HfO₂'s on silicon 0.9 to 2.3 eV too high. Nine of the alloy channels weren't compared, SiGe among them. The channel's gap, which the barrier for electrons subtracts, is unchecked, as are the density, the permittivity and the bonds.", "properties": {}}, "caveats": ["By our own rule, a cell is partly crystallised if its cations' strongest Bragg peak is over half a perfect crystal's. Glassy ones have 0.15 to 0.4 of it, and some lie between.", "The hybrid's gaps of these glasses can miss those of real films by about 2 eV either way. Silica's is 9.9 eV against a measured 8.9 (Afanas'ev and Stesmans, 2000)."], "quench_ps": 13.8, "partly_crystallised": false, "density_g_cm3": 2.877, "optical_permittivity_zz": 3.522, "gap_ev": {"r2scan": 3.661, "hse06": 4.931, "dielectric_dependent_pbe0": 6.05, "dielectric_dependent_pbe0_with_vibrations": 5.577}, "cations": {"Si": {"anions_around": 4.0, "median_bond_angstrom": 1.624}, "Ti": {"anions_around": 5.095, "median_bond_angstrom": 1.866}}, "largest_force_left_ev_angstrom": 0.05, "structure_from_learned_potential": {"lattice_angstrom": [[11.425, 0.0, 0.0], [0.0, 11.425, 0.0], [0.0, 0.0, 11.425]], "sites_fractional": [["O", 0.6398, 0.3889, 0.5644], ["O", 0.2786, 0.1608, 0.6188], ["O", 0.6568, 0.738, 0.7787], ["O", 0.1533, 0.6199, 0.0322], ["O", 0.6948, 0.6286, 0.5525], ["O", 0.871, 0.3761, 0.3904], ["O", 0.6267, 0.7371, 0.0738], ["Ti", 0.9043, 0.2484, 0.2998], ["Ti", 0.642, 0.8138, 0.9391], ["O", 0.3992, 0.1246, 0.8552], ["Ti", 0.9656, 0.5191, 0.7842], ["O", 0.023, 0.9414, 0.2722], ["O", 0.3733, 0.7722, 0.0233], ["Ti", 0.73, 0.6064, 0.3846], ["Ti", 0.9571, 0.5713, 0.2781], ["O", 0.2703, 0.4343, 0.739], ["Si", 0.9783, 0.1542, 0.5305], ["O", 0.3148, 0.1416, 0.3832], ["O", 0.9911, 0.2233, 0.0141], ["O", 0.6389, 0.476, 0.3543], ["Si", 0.9181, 0.9703, 0.1814], ["Si", 0.3516, 0.8144, 0.8894], ["Ti", 0.7947, 0.0798, 0.7347], ["O", 0.0199, 0.7091, 0.2381], ["O", 0.7893, 0.3008, 0.1707], ["O", 0.2123, 0.8226, 0.2046], ["Ti", 0.4047, 0.252, 0.3039], ["O", 0.8071, 0.5405, 0.8596], ["O", 0.6105, 0.9607, 0.9916], ["O", 0.0345, 0.4462, 0.9146], ["Si", 0.8975, 0.9323, 0.9308], ["O", 0.6505, 0.1833, 0.0427], ["O", 0.0673, 0.4803, 0.6496], ["O", 0.3335, 0.5861, 0.1908], ["Ti", 0.8362, 0.2041, 0.0305], ["O", 0.5343, 0.1816, 0.2303], ["Si", 0.2433, 0.0912, 0.4968], ["O", 0.2702, 0.3608, 0.2697], ["O", 0.3086, 0.6872, 0.5634], ["Si", 0.0946, 0.8199, 0.2838], ["O", 0.7996, 0.8328, 0.9401], ["O", 0.2088, 0.1455, 0.9761], ["O", 0.4739, 0.3265, 0.4195], ["Ti", 0.9463, 0.4541, 0.5155], ["Ti", 0.4148, 0.1345, 0.6999], ["Si", 0.555, 0.4357, 0.4604], ["Si", 0.4429, 0.6468, 0.5849], ["O", 0.7053, 0.9572, 0.7044], ["O", 0.2089, 0.3407, 0.4909], ["O", 0.9987, 0.2911, 0.5677], ["Ti", 0.6658, 0.8159, 0.2109], ["O", 0.5676, 0.9396, 0.2201], ["Ti", 0.5648, 0.8691, 0.6926], ["Ti", 0.7575, 0.643, 0.6895], ["O", 0.0775, 0.4831, 0.3824], ["O", 0.383, 0.5015, 0.963], ["O", 0.8085, 0.8849, 0.2059], ["O", 0.8072, 0.5986, 0.2421], ["O", 0.8782, 0.1067, 0.1812], ["O", 0.6481, 0.736, 0.3444], ["O", 0.4811, 0.845, 0.836], ["O", 0.8886, 0.1458, 0.4201], ["Ti", 0.2642, 0.7046, 0.1137], ["Si", 0.0893, 0.4936, 0.0392], ["O", 0.0161, 0.6631, 0.8094], ["O", 0.8107, 0.3152, 0.9192], ["O", 0.7154, 0.2113, 0.7017], ["O", 0.4858, 0.0043, 0.652], ["O", 0.4716, 0.5452, 0.4918], ["O", 0.1025, 0.8145, 0.6557], ["Si", 0.6243, 0.3195, 0.6857], ["Ti", 0.2125, 0.8125, 0.5442], ["O", 0.494, 0.2673, 0.6815], ["O", 0.2899, 0.7054, 0.8236], ["O", 0.102, 0.0966, 0.4919], ["O", 0.8587, 0.4986, 0.6534], ["O", 0.8726, 0.7522, 0.6669], ["O", 0.8398, 0.0639, 0.9006], ["Ti", 0.3422, 0.4492, 0.1117], ["O", 0.465, 0.3674, 0.1633], ["O", 0.2761, 0.935, 0.8962], ["Ti", 0.5476, 0.0511, 0.11], ["O", 0.0618, 0.2707, 0.3036], ["Ti", 0.164, 0.3494, 0.6481], ["O", 0.92, 0.0829, 0.6393], ["O", 0.9699, 0.9444, 0.0504], ["O", 0.8953, 0.5928, 0.4413], ["O", 0.5144, 0.7709, 0.5809], ["O", 0.0024, 0.4823, 0.1472], ["Ti", 0.6281, 0.3116, 0.1335], ["Si", 0.3178, 0.0607, 0.9516], ["Ti", 0.1192, 0.2693, 0.9361], ["Si", 0.1567, 0.3647, 0.3598], ["O", 0.3936, 0.0492, 0.0706], ["Si", 0.9919, 0.7851, 0.736], ["O", 0.6369, 0.4087, 0.7942], ["O", 0.1273, 0.792, 0.4168], ["O", 0.1926, 0.3896, 0.0444], ["O", 0.6496, 0.4304, 0.0239], ["O", 0.1122, 0.2625, 0.7799], ["Si", 0.7257, 0.4293, 0.9035], ["O", 0.4622, 0.5862, 0.7136], ["Ti", 0.3462, 0.5508, 0.8147], ["O", 0.278, 0.9546, 0.5187], ["O", 0.9798, 0.8971, 0.822]]}, "structure_after_r2scan": {"lattice_angstrom": [[11.76, -0.05, 0.3], [-0.05, 11.281, -0.301], [0.3, -0.301, 10.973]], "sites_fractional": [["O", 0.632, 0.393, 0.5502], ["O", 0.2833, 0.1583, 0.6161], ["O", 0.6913, 0.7545, 0.7224], ["O", 0.1703, 0.6184, 0.042], ["O", 0.7166, 0.6859, 0.4752], ["O", 0.8728, 0.3858, 0.4023], ["O", 0.6482, 0.7183, 0.0139], ["Ti", 0.9014, 0.2449, 0.3143], ["Ti", 0.6738, 0.815, 0.898], ["O", 0.3804, 0.1455, 0.8621], ["Ti", 0.9501, 0.5369, 0.8068], ["O", 0.0003, 0.9308, 0.2914], ["O", 0.3868, 0.778, 0.0375], ["Ti", 0.6707, 0.6068, 0.3368], ["Ti", 0.9498, 0.5628, 0.2913], ["O", 0.258, 0.4437, 0.7359], ["Si", 0.9701, 0.156, 0.5532], ["O", 0.2933, 0.1373, 0.3734], ["O", 0.9792, 0.2418, 0.0191], ["O", 0.6236, 0.4261, 0.3149], ["Si", 0.909, 0.9567, 0.1905], ["Si", 0.3748, 0.8125, 0.8973], ["Ti", 0.7804, 0.1164, 0.7693], ["O", 0.0038, 0.7024, 0.242], ["O", 0.7928, 0.297, 0.1872], ["O", 0.1993, 0.817, 0.2205], ["Ti", 0.3851, 0.2522, 0.307], ["O", 0.8224, 0.5005, 0.9032], ["O", 0.6273, 0.9383, 0.0214], ["O", 0.0461, 0.4623, 0.9094], ["Si", 0.9172, 0.9353, 0.9299], ["O", 0.6572, 0.1693, 0.0728], ["O", 0.052, 0.4893, 0.6652], ["O", 0.3393, 0.5808, 0.1966], ["Ti", 0.8323, 0.1949, 0.0504], ["O", 0.5268, 0.1855, 0.2569], ["Si", 0.2315, 0.0863, 0.4979], ["O", 0.2596, 0.3571, 0.267], ["O", 0.3251, 0.677, 0.523], ["Si", 0.0766, 0.8122, 0.2966], ["O", 0.8248, 0.8316, 0.9134], ["O", 0.1966, 0.127, 0.9998], ["O", 0.4381, 0.3388, 0.4356], ["Ti", 0.9454, 0.4685, 0.5301], ["Ti", 0.411, 0.1471, 0.7003], ["Si", 0.5488, 0.422, 0.444], ["Si", 0.4526, 0.6513, 0.5619], ["O", 0.6903, 0.984, 0.7579], ["O", 0.1932, 0.335, 0.4958], ["O", 0.9884, 0.2963, 0.5908], ["Ti", 0.6517, 0.829, 0.1579], ["O", 0.5607, 0.9449, 0.2392], ["Ti", 0.5719, 0.8871, 0.6856], ["Ti", 0.8025, 0.6868, 0.6073], ["O", 0.0749, 0.4826, 0.3892], ["O", 0.3915, 0.4895, 0.9545], ["O", 0.7945, 0.8756, 0.2008], ["O", 0.8024, 0.5763, 0.2538], ["O", 0.8754, 0.0972, 0.1907], ["O", 0.5991, 0.7086, 0.2545], ["O", 0.5021, 0.841, 0.8334], ["O", 0.8868, 0.1458, 0.4387], ["Ti", 0.2756, 0.7037, 0.1269], ["Si", 0.0985, 0.4947, 0.0394], ["O", 0.9933, 0.6874, 0.8219], ["O", 0.7825, 0.2656, 0.8958], ["O", 0.7012, 0.2136, 0.6759], ["O", 0.4912, 0.0168, 0.65], ["O", 0.5178, 0.5647, 0.4533], ["O", 0.1442, 0.7931, 0.6755], ["Si", 0.6182, 0.3266, 0.6779], ["Ti", 0.2209, 0.799, 0.5318], ["O", 0.4867, 0.2851, 0.6885], ["O", 0.316, 0.7002, 0.8277], ["O", 0.0933, 0.0951, 0.5142], ["O", 0.8456, 0.5382, 0.6649], ["O", 0.9174, 0.7945, 0.6367], ["O", 0.849, 0.0607, 0.9256], ["Ti", 0.3428, 0.441, 0.1058], ["O", 0.4515, 0.3463, 0.155], ["O", 0.2995, 0.9319, 0.8986], ["Ti", 0.546, 0.0526, 0.1288], ["O", 0.0551, 0.2632, 0.3057], ["Ti", 0.1455, 0.3549, 0.6587], ["O", 0.9052, 0.0936, 0.6686], ["O", 0.9755, 0.9289, 0.0585], ["O", 0.9197, 0.6097, 0.4668], ["O", 0.5141, 0.7795, 0.5754], ["O", 0.012, 0.4778, 0.1536], ["Ti", 0.6237, 0.3121, 0.1654], ["Si", 0.3175, 0.064, 0.963], ["Ti", 0.1193, 0.2527, 0.9485], ["Si", 0.1465, 0.3603, 0.3617], ["O", 0.3995, 0.0598, 0.0767], ["Si", 0.016, 0.7998, 0.7342], ["O", 0.6437, 0.4137, 0.7948], ["O", 0.1057, 0.7835, 0.4334], ["O", 0.1949, 0.385, 0.0373], ["O", 0.6501, 0.4061, 0.0376], ["O", 0.1209, 0.2508, 0.7867], ["Si", 0.7247, 0.4001, 0.9082], ["O", 0.4626, 0.5717, 0.68], ["Ti", 0.3574, 0.5426, 0.8043], ["O", 0.2692, 0.9486, 0.5051], ["O", 0.0127, 0.9212, 0.8201]]}, "run_times": ["r²SCAN and HSE06 on the channel's crystal in our DFT code (8 atoms): 40 s on 16 vCPUs (AMD EPYC).", "melt, quench and vibrations of the glass with PET-MAD, 6 runs (105 atoms): 3,016 to 3,149 s each on 4 vCPUs (AMD EPYC).", "r²SCAN relaxation of the glass in our DFT code, 6 runs (105 atoms): 225 to 812 s each on 16 vCPUs (AMD EPYC, Intel Xeon).", "levels of the glass in our DFT code, once with HSE06 and twice with dielectric-dependent PBE0, 6 runs (105 atoms): 251 to 456 s each on 16 vCPUs (AMD EPYC, Intel Xeon).", "melt and quench of the insulator on the channel with PET-MAD, 10 runs (230 atoms): 856 to 1,502 s each on 16 vCPUs (AMD EPYC).", "r²SCAN relaxation of the stack in our DFT code, 10 runs (230 atoms): 197 to 857 s each on 16 vCPUs (AMD EPYC, Intel Xeon)."]}